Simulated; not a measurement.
{"material": "amorphous SiO₂/largely crystalline HfO₂ with an oxide layer of 75% Y and 25% Eu", "family": "dipole layers between amorphous silica and largely crystalline hafnia", "design": {"dopant": "Y", "codopant": "Eu", "share": 25}, "added_cations_1e14_per_cm2": {"Eu": 1.81, "Y": 5.44}, "method": "Learned potentials made this structure. NEP89 quenched the two films, and PET-MAD relaxed them, and then, with every mass set to 25 u, melted the middle of the stack at 5000 K, held it at 3200 K for 4.5 ps, cooled it to 1400 K in 9 ps and then to 100 K, and relaxed it. r²SCAN in VASP at 420 eV (PAW, Γ point, dipole correction) then relaxed it for up to 12 steps, towards 0.12 eV/Å. Atoms tagged 0 stayed where the potentials put them, and those tagged 2 moved as one body. A threshold shift is the vacuum step of a blank, which is the same stack with a layer of HfO₂, less this stack's. The learned potential is poor for open 4f shells, so it melted Y in place of Eu, and only the DFT relaxation tells the two apart. There Eu is trivalent, with its 4f electrons held in the core, so their levels are left out of the gap. Our DFT code has no PAW file of Eu, Gd or Yb with 4f in the core, so VASP calculated these cells. The undoped ones are our DFT code's.", "check_against_measurements": "This method missed its check: for six elements, differences between mean shifts were 0.32 V off, where 0.25 was allowed and predicting no change gives 0.44. That supports a large change's direction, and not its size. The other quantities are unchecked. No measured shift was compared for Eu. Measured with Y alone, in other stacks: −0.14 V for 0.1 nm of its oxide, and −0.22 V for 0.7 nm (Zheng et al., IEEE Transactions on Electron Devices, 2022).", "limits": "There is no silicon channel, gate metal or fixed charge, and the layer was put at the interface by hand. The potentials have no explicit long-range electrostatics. PET-MAD's energies favour large dipoles more than r²SCAN's do, so it probably exaggerates differences between layers. The slab's free faces can set its gap. The melt's height is fixed by an assumed volume for each oxide, which the added thickness mostly repeats.", "note": "This is one small glass. Its step scatters from glass to glass by 0.6 to 1.2 V, depending on the layer, so only the mean of many is a prediction. A state's shares are of its weight inside VASP's PAW spheres, and another division would give other shares.", "zero_of_the_shifts": "The blank only adds HfO₂ to HfO₂, which should shift nothing, yet its vacuum step lies 0.26 ± 0.05 V from that of the stack with no layer, for an unknown cause. So the zero of these shifts is unsure by about that much, and those from the blank were mostly more negative than the measured ones.", "threshold_shift_of_all_cells_V": {"mean": -0.601, "standard_error": 0.073, "cells": 128, "mean_from_the_stack_with_no_layer": -0.336}, "r2SCAN": {"vacuum_step_hafnia_less_silica_eV": -0.031, "slab_gap_eV": 4.099, "highest_filled_state_shares": {"O": 0.94, "Si": 0.0, "Hf": 0.06, "Eu": 0.0, "Y": 0.0}, "lowest_empty_state_shares": {"O": 0.32, "Si": 0.07, "Hf": 0.25, "Eu": 0.07, "Y": 0.29}, "threshold_shift_V": -0.743, "largest_force_left_eV_per_angstrom": 0.139, "dopants": {"Eu": {"effective_coordination_number": 5.12, "oxygen_bond_angstrom": 2.288, "share_of_its_oxygens_on_Si": 0.45, "share_of_its_oxygens_on_Hf": 0.64}, "Y": {"effective_coordination_number": 5.3, "oxygen_bond_angstrom": 2.277, "share_of_its_oxygens_on_Si": 0.19, "share_of_its_oxygens_on_Hf": 0.81}}, "Si_O_Si_bridges": 45, "oxygens_on_one_Si": 6, "O_O_bonds": 0}, "structure_from_the_learned_potentials": {"cell_angstrom": [10.5, 10.5, 29.0], "elements": "O O O O O O Si O O O O Si O Si O O O O O O Si Si O O O Si O O Si Si O O Si O O O Si Si O O O Si O Si O Si O O O O O Si Si Si O O Si Si O Si O Si O Si O O O Si O O O Si O O O Hf O O O Hf Hf Hf O O O Hf Hf O O O O O O O O O O O Hf O O Hf O Hf O Hf O O Hf Hf O O Hf O O Hf Hf Hf O O O O O Hf Hf Hf O O O O O O Hf O O O Hf Hf O O Hf Hf O O O O Eu O O O O O O Y O O Y Y Y O Eu Y Y O", "tags": "10001101011011010100010001101011110100110100101110011000110110110010001012112222121121221212222111111221211221212112211222212111121221121112221211111111111111111111", "positions_angstrom": [[0.246, 4.96, 13.126], [0.661, 9.747, 8.171], [6.392, 0.08, 5.906], [7.056, 6.276, 7.796], [9.463, 1.491, 11.831], [6.69, 4.59, 9.911], [3.548, 4.322, 8.418], [1.703, 0.724, 12.445], [1.014, 5.761, 5.548], [1.914, 9.25, 10.691], [9.016, 6.835, 17.87], [2.032, 4.522, 5.847], [4.402, 6.836, 11.816], [6.958, 9.519, 9.91], [0.21, 8.219, 6.053], [8.679, 2.202, 9.478], [8.786, 9.761, 6.896], [3.624, 5.385, 9.644], [6.623, 9.384, 8.32], [3.448, 2.837, 9.065], [7.683, 5.137, 8.727], [5.012, 8.33, 12.092], [4.848, 4.446, 7.449], [6.923, 8.059, 5.971], [3.56, 4.6, 5.195], [10.297, 6.252, 9.527], [7.244, 2.806, 11.697], [0.083, 6.417, 7.96], [1.572, 10.222, 9.415], [8.781, 2.547, 7.92], [8.405, 8.881, 10.117], [2.527, 5.147, 12.096], [2.244, 9.67, 12.212], [3.83, 9.44, 12.424], [0.452, 0.403, 5.793], [1.114, 3.017, 11.631], [10.4, 6.648, 6.35], [6.131, 1.59, 6.474], [0.649, 5.104, 10.281], [8.632, 7.155, 12.14], [1.228, 3.154, 5.398], [1.031, 4.604, 11.766], [7.602, 1.926, 7.033], [0.953, 1.858, 6.359], [0.06, 7.603, 10.354], [5.069, 4.354, 5.842], [8.759, 5.863, 9.684], [5.802, 8.779, 10.771], [7.004, 5.122, 12.851], [2.431, 1.623, 6.969], [10.278, 2.245, 7.413], [0.564, 1.537, 11.512], [8.121, 1.713, 10.908], [3.51, 1.493, 8.161], [5.62, 2.829, 5.522], [5.017, 1.381, 7.627], [10.409, 9.378, 13.763], [6.553, 4.262, 11.54], [8.871, 6.285, 5.863], [3.874, 5.401, 11.244], [0.762, 0.978, 10.02], [7.275, 6.494, 6.204], [4.92, 4.257, 11.698], [9.349, 8.227, 11.252], [2.263, 4.556, 7.459], [8.531, 4.134, 7.789], [7.098, 0.504, 10.569], [10.399, 9.663, 6.726], [6.222, 5.468, 5.45], [3.064, 0.186, 8.97], [1.587, 9.06, 13.613], [7.186, 9.444, 6.785], [5.916, 4.303, 16.405], [3.935, 10.095, 23.792], [1.092, 2.724, 14.871], [9.077, 7.882, 19.718], [9.172, 2.449, 21.791], [7.432, 7.655, 23.747], [7.437, 10.098, 23.795], [5.683, 3.696, 23.375], [3.818, 0.237, 18.304], [7.434, 1.038, 22.27], [2.432, 9.342, 18.709], [0.519, 3.681, 19.46], [3.933, 2.402, 23.742], [5.691, 2.338, 15.89], [3.938, 6.283, 22.269], [9.184, 10.419, 21.981], [7.03, 9.624, 16.523], [3.932, 4.846, 23.8], [0.362, 6.458, 20.035], [2.178, 2.442, 21.79], [0.438, 4.842, 23.805], [9.18, 7.696, 21.789], [5.686, 10.42, 21.978], [7.667, 1.272, 19.871], [5.547, 1.236, 17.56], [3.7, 1.118, 20.067], [2.233, 2.611, 19.649], [7.327, 8.96, 19.918], [1.906, 4.397, 16.854], [5.687, 8.948, 23.367], [5.68, 2.446, 21.787], [2.238, 7.977, 16.32], [7.433, 4.847, 23.804], [0.482, 10.4, 18.451], [9.663, 8.125, 14.418], [0.428, 2.4, 23.745], [9.182, 3.697, 23.379], [5.814, 7.54, 19.678], [5.686, 5.167, 21.985], [7.517, 6.497, 20.205], [7.434, 6.286, 22.275], [3.905, 6.829, 20.063], [9.024, 9.581, 18.294], [2.188, 8.944, 23.368], [0.438, 6.28, 22.272], [9.264, 2.53, 19.541], [2.151, 6.765, 17.924], [2.194, 7.692, 21.783], [7.427, 2.404, 23.748], [3.942, 7.653, 23.74], [9.186, 5.17, 21.992], [2.0, 7.697, 19.751], [3.934, 1.034, 22.267], [1.826, 4.652, 14.916], [0.623, 9.188, 16.719], [5.945, 6.326, 18.07], [0.416, 1.195, 20.11], [0.443, 7.651, 23.739], [3.537, 3.904, 19.109], [2.186, 5.164, 21.982], [9.185, 8.949, 23.372], [3.293, 9.852, 16.261], [10.303, 0.251, 14.605], [0.436, 10.091, 23.798], [7.564, 5.342, 17.208], [7.086, 10.388, 18.507], [9.272, 4.572, 15.99], [2.182, 10.416, 21.979], [0.433, 1.032, 22.272], [2.184, 3.696, 23.375], [0.328, 8.962, 19.903], [5.687, 7.695, 21.783], [3.778, 4.672, 14.842], [7.423, 1.984, 15.246], [5.231, 9.396, 15.34], [2.09, 1.35, 17.886], [4.384, 1.252, 14.862], [1.33, 6.583, 15.275], [9.994, 9.427, 12.18], [5.25, 9.316, 18.677], [4.202, 7.402, 15.774], [2.157, 0.898, 15.038], [8.489, 4.09, 18.527], [9.712, 1.562, 17.747], [5.459, 6.02, 14.448], [3.946, 5.246, 17.586], [9.501, 2.326, 15.689], [5.777, 8.196, 13.504], [8.919, 6.007, 13.872], [0.229, 5.221, 17.998], [8.858, 8.477, 16.369], [7.428, 6.584, 15.508]]}, "structure_after_r2SCAN": {"cell_angstrom": [10.5, 10.5, 29.0], "elements": "O O O O O O Si O O O O Si O Si O O O O O O Si Si O O O Si O O Si Si O O Si O O O Si Si O O O Si O Si O Si O O O O O Si Si Si O O Si Si O Si O Si O Si O O O Si O O O Si O O O Hf O O O Hf Hf Hf O O O Hf Hf O O O O O O O O O O O Hf O O Hf O Hf O Hf O O Hf Hf O O Hf O O Hf Hf Hf O O O O O Hf Hf Hf O O O O O O Hf O O O Hf Hf O O Hf Hf O O O O Eu O O O O O O Y O O Y Y Y O Eu Y Y O", "tags": "10001101011011010100010001101011110100110100101110011000110110110010001012112222121121221212222111111221211221212112211222212111121221121112221211111111111111111111", "positions_angstrom": [[0.117, 4.787, 12.873], [0.661, 9.747, 8.171], [6.392, 0.08, 5.906], [7.056, 6.276, 7.796], [9.519, 1.553, 11.852], [6.656, 4.559, 9.86], [3.548, 4.322, 8.418], [1.698, 0.566, 12.448], [1.014, 5.761, 5.548], [1.924, 9.157, 10.637], [8.785, 6.582, 17.655], [2.032, 4.522, 5.847], [4.448, 6.713, 11.763], [7.028, 9.41, 9.888], [0.21, 8.219, 6.053], [8.683, 2.156, 9.463], [8.786, 9.761, 6.896], [3.602, 5.422, 9.589], [6.623, 9.384, 8.32], [3.448, 2.837, 9.065], [7.683, 5.137, 8.727], [5.049, 8.202, 12.034], [4.848, 4.446, 7.449], [6.923, 8.059, 5.971], [3.56, 4.6, 5.195], [10.33, 6.122, 9.507], [7.178, 2.697, 11.601], [0.083, 6.417, 7.96], [1.584, 10.184, 9.413], [8.781, 2.547, 7.92], [8.453, 8.679, 9.916], [2.454, 5.169, 11.99], [2.224, 9.51, 12.185], [3.807, 9.247, 12.43], [0.452, 0.403, 5.793], [1.33, 2.892, 11.581], [10.4, 6.648, 6.35], [6.131, 1.59, 6.474], [0.666, 4.866, 10.088], [8.443, 7.087, 12.014], [1.228, 3.154, 5.398], [1.037, 4.464, 11.61], [7.602, 1.926, 7.033], [0.953, 1.858, 6.359], [0.106, 7.383, 10.464], [5.069, 4.354, 5.842], [8.784, 5.78, 9.694], [5.828, 8.71, 10.728], [6.856, 4.982, 12.777], [2.431, 1.623, 6.969], [10.278, 2.245, 7.413], [0.626, 1.471, 11.537], [8.174, 1.646, 10.903], [3.51, 1.493, 8.161], [5.62, 2.829, 5.522], [5.017, 1.381, 7.627], [10.287, 9.245, 13.62], [6.456, 4.138, 11.456], [8.871, 6.285, 5.863], [3.838, 5.335, 11.185], [0.746, 0.902, 10.04], [7.275, 6.494, 6.204], [4.814, 4.104, 11.561], [9.296, 8.082, 11.165], [2.263, 4.556, 7.459], [8.531, 4.134, 7.789], [7.277, 0.335, 10.626], [10.399, 9.663, 6.726], [6.222, 5.468, 5.45], [3.064, 0.186, 8.97], [1.444, 8.824, 13.472], [7.186, 9.444, 6.785], [5.755, 4.087, 16.163], [3.644, 9.78, 23.48], [0.8, 2.615, 14.59], [8.795, 7.625, 19.459], [8.88, 2.134, 21.478], [7.14, 7.34, 23.434], [7.146, 9.783, 23.482], [5.391, 3.381, 23.062], [3.545, -0.059, 18.038], [7.143, 0.723, 21.957], [2.162, 9.064, 18.44], [0.245, 3.377, 19.194], [3.642, 2.087, 23.429], [5.491, 2.141, 15.706], [3.646, 5.967, 21.956], [8.893, 10.103, 21.668], [6.819, 9.412, 16.322], [3.64, 4.53, 23.488], [0.101, 6.17, 19.754], [1.886, 2.127, 21.477], [0.146, 4.527, 23.492], [8.888, 7.381, 21.476], [5.395, 10.104, 21.665], [7.396, 0.991, 19.597], [5.277, 0.944, 17.297], [3.388, 0.814, 19.782], [1.946, 2.308, 19.366], [7.032, 8.667, 19.646], [1.646, 4.141, 16.619], [5.396, 8.632, 23.054], [5.389, 2.131, 21.474], [1.986, 7.772, 16.057], [7.141, 4.532, 23.492], [0.197, 10.11, 18.188], [9.475, 8.02, 14.231], [0.136, 2.085, 23.432], [8.89, 3.382, 23.066], [5.522, 7.269, 19.395], [5.395, 4.852, 21.672], [7.222, 6.209, 19.885], [7.143, 5.97, 21.962], [3.621, 6.507, 19.737], [8.753, 9.326, 18.09], [1.897, 8.629, 23.055], [0.147, 5.964, 21.959], [9.002, 2.237, 19.273], [1.899, 6.52, 17.626], [1.902, 7.376, 21.47], [7.136, 2.089, 23.435], [3.65, 7.338, 23.428], [8.894, 4.855, 21.68], [1.718, 7.41, 19.458], [3.643, 0.718, 21.954], [1.616, 4.478, 14.708], [0.345, 8.906, 16.499], [5.649, 6.104, 17.767], [0.142, 0.894, 19.82], [0.152, 7.335, 23.426], [3.277, 3.566, 18.836], [1.895, 4.849, 21.669], [8.894, 8.634, 23.06], [3.0, 9.663, 16.039], [10.214, 0.116, 14.455], [0.144, 9.776, 23.485], [7.329, 5.12, 17.054], [6.806, 10.112, 18.276], [9.016, 4.336, 15.815], [1.891, 10.101, 21.666], [0.142, 0.717, 21.959], [1.892, 3.381, 23.062], [0.064, 8.661, 19.617], [5.396, 7.38, 21.47], [3.566, 4.524, 14.73], [7.17, 1.679, 15.007], [5.011, 9.324, 15.1], [1.817, 1.088, 17.568], [4.134, 1.148, 14.689], [1.023, 6.359, 15.058], [9.872, 9.356, 12.04], [4.959, 9.035, 18.399], [3.929, 7.279, 15.476], [1.939, 0.862, 15.034], [8.221, 3.802, 18.294], [9.449, 1.284, 17.478], [5.299, 5.864, 14.379], [3.656, 4.997, 17.399], [9.244, 2.121, 15.441], [5.828, 8.049, 13.42], [8.809, 5.84, 13.737], [-0.039, 4.944, 17.757], [8.6, 8.233, 16.164], [7.256, 6.395, 15.387]]}, "run_times": ["melt and quench of 2 cells with the learned potential PET-MAD, 64 runs (164 atoms): 2,312 to 5,777 s each on 4 vCPUs (AMD EPYC, Intel Xeon).", "r²SCAN relaxation in VASP, 128 runs (164 atoms): 1,114 to 4,416 s each on 16 vCPUs (AMD EPYC, Intel Xeon).", "HSE06 single point in VASP, 4 runs (164 atoms): 1,417 to 2,151 s each on 16 vCPUs (AMD EPYC)."]}